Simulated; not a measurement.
{"formula": "V4MoSn", "space_group": "P4/mmm", "property": "orbital make-up of the electronic states", "method": {"name": "r²SCAN, with Löwdin's projections of the states", "program": "our DFT code", "known_error": "In our tests on 61 crystals, our DFT code and VASP agreed within 0.05 eV on a centre and 1 point on a share nine times in ten, but another choice of orbitals often changes a share by 10 to 60% of itself, and typically moves a centre by 0.1 eV, or by 0.3 for an early metal's d and 0.7 for a metal's p."}, "notes": ["Our DFT code projects the states on free atoms' orbitals, made orthogonal by Löwdin's method, and our own script averages over energy, so counts and shares are approximate.", "A shell's centre is the mean energy of the middle 80% of its filled states, over all its element's atoms, and its marks are the means around their 10% and 90% points. Its count includes its share of the bonds, so a formally empty shell has one too.", "Energies are from the Fermi level, and states are counted down to −17 eV. A shell may have gaps between its marks, so its centre is a mean and needn't be a level. Weight in a distant band can pull a mark far out, and the centre too.", "Densities of states are of both spins, and are converged to about 5%, except beside narrow peaks and in dips. Those at the Fermi level are averaged over about 0.1 eV, so beside a steep edge they take in its tail.", "The rest of the states lies in shells that aren't named, such as most elements' outer s, or in no orbital, as between the atoms. Most metals' empty p shells aren't projected on, so their neighbours' counts and shares take in part of that weight.", "These states are calculated without spin–orbit coupling, which would split Sn 5p.", "The remaining notes are on the crystal's structure and ground state.", "r²SCAN can give a metal moments that are too large, or that the real one lacks, and can choose the wrong order.", "r²SCAN's large moments on V made several metals' volumes over 5% too large in our tests."], "structure": {"cell": {"a": 3.152, "c": 9.176}, "sites": [["V", "2g", 0, 0, 0.3106], ["V", "2h", 0.5, 0.5, 0.1635], ["Mo", "1a", 0, 0, 0], ["Sn", "1d", 0.5, 0.5, 0.5]], "relaxed_in": "r²SCAN", "starting_structure": "a calculated one from the Open Quantum Materials Database"}, "values": {"filled_shells": {"V 3d": {"electrons_per_atom": 3.9, "centre_eV": -1.82, "lower_mark_eV": -3.6, "upper_mark_eV": -0.6}, "Mo 4d": {"electrons_per_atom": 5.3, "centre_eV": -2.32, "lower_mark_eV": -3.7, "upper_mark_eV": -0.8}, "Sn 5s": {"electrons_per_atom": 1.4, "centre_eV": -8.63, "lower_mark_eV": -11.0, "upper_mark_eV": -4.1}, "Sn 5p": {"electrons_per_atom": 3.0, "centre_eV": -4.04, "lower_mark_eV": -7.6, "upper_mark_eV": -1.4}}, "states_at_the_fermi_level_per_eV_per_atom": 0.61, "mean_states_per_eV_per_atom_in_ranges_from_the_fermi_level": {"−1.5 to 0 eV": 1.05, "−0.3 to 0 eV": 0.51, "0 to 0.3 eV": 0.68, "0 to 1.5 eV": 0.94}, "shares_at_the_fermi_level_percent": {"V 3d": 74, "Mo 4d": 7, "Sn 5p": 4, "Sn 5s": 2, "the rest": 14}, "states_at_the_fermi_level_per_eV_per_atom_of_its_element": {"V 3d": 0.68, "Mo 4d": 0.26, "Sn 5s": 0.058, "Sn 5p": 0.13}}, "ground_state": {"method": "r²SCAN", "program": "our DFT code", "energy_above_hull_meV_per_atom": 90, "magnetic_order": "antiferromagnetic"}, "notes_on_the_results": {"notes": ["Within 1.5 eV of the Fermi level the density of states, per eV and atom and averaged over about 0.1 eV, is highest (1.79) at −1.40 eV. It stays above half of that from −2.53 to −0.73 eV, which reaches beyond those 1.5 eV. Within 1.5 eV of the Fermi level it is lowest (0.47) at −0.15 eV."]}, "run_times": {"this_property": ["Our DFT code, r²SCAN single point with density of states (12 atoms, 256 k-points, 1,575-point k-mesh for the density of states, spin-polarised): 32 s on 16 vCPUs (AMD EPYC)."]}}